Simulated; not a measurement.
{"formula": "Ba2Cu(AsO4)2", "space_group": "P-1", "property": "band gap and magnetic moments under pressure", "method": {"name": "r²SCAN, from cells of slightly less and more volume with the shape and atoms relaxed, at 0 K", "program": "dft", "known_error": "In our tests of r²SCAN on nine mostly stiff crystals without moments, the gap's dE/d ln V was on average 1.0 eV from the measured one and its dE/dP 7 meV per GPa, though a soft crystal's error per GPa can be many times that, and those tests say nothing of a magnet's slopes."}, "notes": ["The remaining notes are on the crystal's structure and ground state.", "r²SCAN can choose the wrong magnetic order, or give one to a crystal that really has none."], "caution": "Some of these results are doubtful; see the notes after them.", "values": {"gap_slope_with_pressure_meV_per_GPa": 4.2, "gap_slope_with_log_volume_eV": -0.23, "least_direct_gap_slope_with_log_volume_eV": -0.26, "log_moment_slope_with_log_volume": 0.02, "hydrostatic_bulk_modulus_GPa": 54.0}, "structure": {"cell": {"a": 4.969, "b": 5.536, "c": 7.538, "alpha": 77.52, "beta": 80.82, "gamma": 82.91}, "sites": [["Ba", "2i", 0.2021, 0.4877, 0.6979], ["Cu", "1a", 0, 0, 0], ["As", "2i", 0.3724, 0.0793, 0.248], ["O", "2i", 0.2147, 0.2311, 0.0611], ["O", "2i", 0.2914, 0.2642, 0.4016], ["O", "2i", 0.2803, 0.9194, 0.8069], ["O", "2i", 0.2827, 0.7877, 0.3119]], "relaxed_in": "r²SCAN", "starting_structure": "a calculated one from the Open Quantum Materials Database"}, "ground_state": {"method": "r²SCAN", "program": "dft", "energy_above_hull_meV_per_atom": 33, "band_gap_eV": 1.86, "magnetic_order": "antiferromagnetic"}, "notes_on_the_results": {"notes": ["With 2% less and more volume (steps of 0.02 in ln V), and the shape and atoms relaxed, in the same magnetic order, the pressure changes by +1.18 and −0.98 GPa, which is a bulk modulus of 54.0 GPa. Each 1% of volume changes a by 0.25%, b by 0.34% and c by 0.33%, and the angles too.", "The r²SCAN gap changes by +3 meV when squeezed and by −6 meV when stretched, so dE/d ln V is −0.23 eV and dE/dP is 4.2 meV per GPa. The two sides differ, so that slope is rough.", "The least direct gap changes by +5 meV when squeezed and by −5 meV when stretched, so its dE/d ln V is −0.26 eV and its dE/dP is 4.7 meV per GPa.", "The integral of the spin density's size, which is 0.09 μB per atom, changes by −0.05% when squeezed and by +0.03% when stretched, so d ln m/d ln V is 0.02.", "A slope of under 1 eV in the volume is within the method's error, so even its sign is unsure.", "The remaining notes are on the crystal's structure and ground state.", "Without a U, the gap in r²SCAN of a compound with moments on an open d shell can be several times too narrow."]}, "run_times": {"this_property": ["r²SCAN relaxation in a fixed cell, 11 runs (26 atoms, 112 k-points, spin-polarised): from 38 s (4 steps) to 73 s (6 steps) on 16 vCPUs (AMD EPYC), summing to 9.4 min.", "r²SCAN single point with band energies, 3 runs (26 atoms, 112 k-points, spin-polarised): from 33 s (bands at 75 k-points) to 2.0 min (bands at 79 k-points) on 16 vCPUs, summing to 4.3 min.", "Together these used 3.7 vCPU-hours."]}}